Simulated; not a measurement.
{"formula": "CuCrO2", "space_group": "R-3m", "property": "the electronic and static permittivities, Born charges and optical vibrations at Γ", "method": {"name": "the dielectric response, starting from the crystal as relaxed in r²SCAN+rVV10", "program": "our DFT code", "run_in": "PBEsol+U", "as_run": ["Perturbation theory here doesn't take r²SCAN+rVV10 with spin, so the crystal was relaxed again in PBEsol+U, with a U of 2.8 eV on Cr. Its cell is then 0.9% larger, and its gap on the k-mesh is 1.75 eV."], "in_general": "Perturbation theory gives the electronic permittivity and Born charges, without dispersion corrections. Where it can't take the ground state's functional, the crystal is relaxed in another. Harmonic vibrations give the ions' part. Against measurements, r²SCAN's electronic permittivity was typically 5% off (HSE06's 2%), at worst 31% high or 66% low, and the top frequency 3%. Across 120 crystals, r²SCAN's static permittivity was typically 4% off below 20, and 21% above. Our DFT code gives the electrons' response and force constants. A repeat uses VASP. Our own scripts take slopes where VASP gives only forces or Berry phases, impose symmetry and sum rules, find the modes, and apply Gonze and Lee's formulas.", "caveats": ["In our tests on other crystals, without a U, PBEsol's electronic permittivity was typically 10% above measurement, and more at narrow gaps."]}, "notes": ["Our DFT code calculated the response to a field and the vibrations at Γ by perturbation theory in PBEsol+U, for the relaxed crystal, in its magnetic order and averaged over that order's domains."], "structure": {"cell": {"a": 2.943, "c": 17.121}, "sites": [["Cu", "3a", 0, 0, 0], ["Cr", "3b", 0, 0, 0.5], ["O", "6c", 0, 0, 0.1071]], "relaxed_in": "r²SCAN+rVV10", "starting_structure": "a measured one from the Crystallography Open Database"}, "values": {"electronic_permittivity": 7.63, "static_permittivity": 10.3, "refractive_index": 2.762, "birefringence": 0.266, "lowest_optical_vibration_at_Γ_in_cm⁻¹": 144, "highest_vibration_at_Γ_without_the_longitudinal_shift_in_cm⁻¹": 690, "highest_vibration_at_Γ_with_the_longitudinal_shift_in_cm⁻¹": 743}, "notes_on_the_results": {"notes": ["Perturbation theory here doesn't take r²SCAN+rVV10 with spin, so the crystal was relaxed again in PBEsol+U, with a U of 2.8 eV on Cr. Its cell is then 0.9% larger, and its gap on the k-mesh is 1.75 eV. In our tests on other crystals, without a U, PBEsol's electronic permittivity was typically 10% above measurement, and more at narrow gaps.", "Electronic permittivity ε∞, with the ions held: 8.11 in the plane of a and b and 6.67 along c, with a mean of 7.63. Well below the gap and above the vibrations, the mean gives a refractive index of 2.762, and the birefringence is 0.266, with the lower index for a field along c.", "Born charges in e, as means over directions: Cu +0.84 (principal values +0.56, +0.56 and +1.38), Cr +3.05 (principal values +1.96, +3.59 and +3.59), O −1.94 (principal values −2.08, −2.08 and −1.67).", "Static permittivity, with the ions free and the cell held: 11.5 in the plane of a and b and 7.78 along c, with a mean of 10.3. Of the 2.65 that the ions add to the mean, 2.28 comes from the vibration at 514 cm⁻¹ (kinetic energy 67% O and 32% Cr) and 0.36 from that at 690 cm⁻¹ (78% O, 11% Cr and 11% Cu). The polar vibrations' mean frequency, weighted by what each adds and taken over inverse squares, is 530 cm⁻¹.", "Optical vibrations at Γ, without the longitudinal shift, in cm⁻¹: 144* (×2), 377*, 453 (×2), 514* (×2), 686, 690*. Those marked * are infrared-active. The lowest one's kinetic energy is 56% Cu, 33% Cr and 11% O, and the highest one's 78% O, 11% Cr and 11% Cu. With the field that a long polar wave brings, the highest frequency in any direction is 743 cm⁻¹."]}, "run_times": {"this_calculation": ["Our DFT code, PBEsol+U single point (16 atoms, 60 k-points, spin-polarised): 43 s on 4 vCPUs (Intel Xeon).", "Our DFT code, PBEsol+U single point (16 atoms, 240 k-points, spin-polarised): 15 s on 16 vCPUs (AMD EPYC).", "Our DFT code, PBEsol+U relaxation (16 atoms, 60 k-points, spin-polarised, 7 steps): 40 s on 16 vCPUs (Intel Xeon).", "Our DFT code, PBEsol+U single point with band energies, 3 runs (16 atoms, 240 k-points, spin-polarised): from 17 s (bands at 78 k-points) to 22 s (bands at 27 k-points) on 16 vCPUs (AMD EPYC), summing to 60 s.", "Our DFT code, PBEsol+U DFPT Γ-point phonons, permittivity and Born charges with their ground state (16 atoms, 90 k-points, 384-point k-mesh for the field's response in a reduced basis, spin-polarised): 8.0 min on 32 vCPUs (Intel Xeon).", "Together these used 4.8 vCPU-hours."]}}